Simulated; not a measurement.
{"formula": "HfGa3", "space_group": "Pm-3m", "property": "Bader charges", "method": {"name": "r²SCAN, with Bader's analysis of the density", "program": "our DFT code", "known_error": "In our tests on over 100 crystals, our DFT code's and VASP's mean charges of an element differed by 0.01 e in the median, and by about 0.3 e at most, in perchlorates, where our DFT code's match a calculation with all the electrons."}, "notes": ["A Bader charge is not an oxidation state: in a salt it's usually smaller, and in an alloy it also counts how the atoms share the space.", "Our own script averages the atoms' charges, and gives any maximum of the density on a bond between two like atoms of a non-metal or metalloid to those atoms.", "Electrons between the atoms, as in an electride, count as an atom's unless the density has a maximum there.", "The values leave out spin–orbit coupling."], "values": {"mean_charges_e": {"Hf": 1.33, "Ga": -0.44}, "mean_basin_volumes_Å3": {"Hf": 14.8, "Ga": 17.4}}, "structure": {"cell": {"a": 4.065}, "sites": [["Hf", "1a", 0, 0, 0], ["Ga", "3c", 0, 0.5, 0.5]], "relaxed_in": "r²SCAN", "starting_structure": "a calculated one from the Alexandria database"}, "ground_state": {"method": "r²SCAN", "program": "our DFT code", "energy_above_hull_meV_per_atom": 43, "magnetic_order": "none"}, "notes_on_the_results": {"notes": ["The remaining notes are on the crystal's structure and ground state.", "The crystal lies 43 meV per atom above another structure of this formula, a measured one (COD 1522705) in space group I4/mmm."]}, "run_times": {"this_property": ["Our DFT code, r²SCAN single point with Bader charges (4 atoms, 3,456 k-points): 13 s on 4 vCPUs (Intel Xeon)."]}}